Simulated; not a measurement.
{"formula": "ThGeSe", "space_group": "I4/mmm", "property": "Seebeck coefficient against doping and temperature", "of": {"carriers": "holes"}, "method": {"name": "Boltzmann equation at a constant relaxation time, on r²SCAN's bands with spin–orbit coupling", "program": "The DFT code and BoltzTraP2 26.3.1", "known_error": "In our tests on six undoped semimetals at 300 K, it had the wrong sign in four, and missed the measured coefficients by 9 to 177 μV/K. In later tests with the DFT code on ScAs and WSi₂, whose bands overlap by over 1 eV, it had the right signs, and missed their small coefficients by up to 7 μV/K. Our only test on a doped crystal whose bands overlap by over 0.1 eV in r²SCAN was Cu₃SbSe₄, which is really a semiconductor, and there it missed measured coefficients by up to 340 μV/K."}, "notes": ["BoltzTraP2 interpolated the bands from 659 k-points that symmetry leaves distinct, and misses further points near the edges by about 9 meV.", "Each mass is that of one parabolic band with as many holes and the same conductivity or Seebeck coefficient. Those are of the holes alone, and count the undoped crystal's own among them.", "While one sign of carrier conducts, the coefficient depends on how the relaxation time changes with energy, and not on its length. The second set of values has scattering in proportion to the density of states, which in doped crystals missed measurements by more, nearly always falling short, and sometimes had the wrong sign. Among undoped semimetals it had the measured sign in CoSi, NbP, NbAs, TaAs and ScAs, but on r²SCAN's bands not in Fe₂VAl.", "Doping only moves the Fermi level in the static crystal's bands, which is crude at 10²¹ per cm³. Phonon drag and polarons are left out, and whether the crystal can be so doped or so heated isn't calculated."], "caution": "Some of these results are doubtful; see the notes after them.", "structure": {"cell": {"a": 4.064, "c": 17.623}, "sites": [["Th", "4e", 0, 0, 0.1323], ["Ge", "4c", 0, 0.5, 0], ["Se", "4e", 0, 0, 0.3117]], "relaxed_in": "r²SCAN", "starting_structure": "a calculated one from the Materials Project"}, "values": {"net_doping_per_cm3": [1e+18, 1e+19, 1e+20, 1e+21], "seebeck_coefficient_microvolt_per_K": {"300 K": [46, 46, 44, 20], "600 K": [56, 56, 56, 34], "900 K": [43, 43, 46, 39]}, "seebeck_coefficient_with_scattering_by_density_of_states_microvolt_per_K": {"300 K": [24, 24, 22, 27], "600 K": [40, 40, 40, 33], "900 K": [39, 39, 41, 36]}, "seebeck_coefficient_by_axis_microvolt_per_K": {"a": {"300 K": [47, 47, 46, 21], "600 K": [58, 58, 58, 35], "900 K": [44, 44, 47, 39]}, "c": {"300 K": [4, 4, 2, -7], "600 K": [4, 3, 3, 3], "900 K": [6, 6, 7, 23]}}, "conductivity_over_relaxation_time_1e18_per_ohm_m_s": {"300 K": [210, 210, 230, 380], "600 K": [220, 230, 240, 360], "900 K": [250, 250, 260, 350]}, "conductivity_over_relaxation_time_by_axis_1e18_per_ohm_m_s": {"a": {"300 K": [310, 310, 340, 570], "600 K": [320, 330, 350, 530], "900 K": [360, 360, 370, 510]}, "c": {"300 K": [23, 23, 23, 21], "600 K": [22, 22, 22, 22], "900 K": [22, 22, 22, 23]}}, "undoped_seebeck_coefficient_microvolt_per_K": {"300 K": 46, "600 K": 56, "900 K": 43}, "undoped_seebeck_coefficient_with_scattering_by_density_of_states_microvolt_per_K": {"300 K": 24, "600 K": 40, "900 K": 39}, "undoped_seebeck_coefficient_by_axis_microvolt_per_K": {"a": {"300 K": 47, "600 K": 57, "900 K": 44}, "c": {"300 K": 4, "600 K": 4, "900 K": 6}}, "undoped_conductivity_over_relaxation_time_1e18_per_ohm_m_s": {"300 K": 210, "600 K": 220, "900 K": 250}, "undoped_conductivity_over_relaxation_time_by_axis_1e18_per_ohm_m_s": {"a": {"300 K": 310, "600 K": 320, "900 K": 360}, "c": {"300 K": 23, "600 K": 22, "900 K": 22}}, "undoped_carriers_of_each_sign_per_cm3": {"300 K": 4.2e+20, "600 K": 4.8e+20, "900 K": 5.8e+20}, "fermi_level_below_the_valence_band_top_eV": {"300 K": [0.13, 0.13, 0.15, 0.26], "600 K": [0.13, 0.13, 0.14, 0.26], "900 K": [0.12, 0.12, 0.14, 0.25]}, "conductivity_mass_in_electron_masses": {"300 K": [0.065, 0.065, 0.068, 0.097], "600 K": [0.076, 0.076, 0.078, 0.1], "900 K": [0.09, 0.09, 0.092, 0.12]}, "seebeck_mass_in_electron_masses": {"300 K": [1.2, 1.2, 1.2, 0.87], "600 K": [1.1, 1.1, 1.1, 0.81], "900 K": [1.0, 1.0, 1.0, 0.76]}, "highest_power_factor_over_relaxation_time_1e10_W_per_m_K2_s": {"300 K": 46, "600 K": 80, "900 K": 68}, "doping_at_that_power_factor_per_cm3": {"300 K": 2e+20, "600 K": 3e+20, "900 K": 5e+20}, "seebeck_coefficient_at_that_power_factor_microvolt_per_K": {"300 K": 44, "600 K": 55, "900 K": 48}, "overlap_of_these_bands_eV": 0.66}, "ground_state": {"method": "r²SCAN", "program": "dft", "energy_above_hull_meV_per_atom": 0, "magnetic_order": "none"}, "notes_on_the_results": {"notes": ["The undoped crystal's own electrons and holes change the coefficient by 10 μV/K or more up to 10²¹ per cm³ at 300 K, up to 10²¹ at 600 K and up to 10²¹ at 900 K, and the second set's often at heavier doping and lower temperature too. Those values hang on the overlap, and on giving electrons and holes the same relaxation time. r²SCAN can close a real gap.", "The bands have an overlap of 0.66 eV, against an overlap of 0.66 eV without spin–orbit coupling. A narrow gap or an overlap can change much with the method, and these results with it. r²SCAN puts empty f bands too low and filled ones too high, so these results would be unreliable if the narrow f bands of Th lay near a band edge, which this calculation doesn't tell.", "Within 0.3 eV of their top, the valence bands have maxima at a point near k = (0.22, 0.22, 0.79) (8 valleys), at a point near k = (0.24, 0.2, 0.65) (16 valleys), at a point near k = (0.22, 0.21, 0.39) (8 valleys), at a point near k = (0.42, 0.08, 0.96) (8 valleys, 0.12 eV lower) and further off at other points. Here k is in the reciprocal axes of the conventional cell. Valleys with a barrier of under 15 meV between them count as one.", "If the real crystal has a gap, even HSE06 may leave it too narrow or closed, since the structure was relaxed without one, which can move the bonds that set it.", "The undoped values hang on the overlap, and the coefficient above all on the assumption that electrons and holes have the same relaxation time.", "The values without an axis are for grains of all orientations side by side. It can conduct under 5% as well along c as it does at best, so the coefficient there is of little use, and a few carriers of the other sign can set it.", "The highest power factor is sought among the dopings of 10¹⁷ to 10²¹ per cm³ that give the coefficient the carriers' own sign, and leave the Fermi level within 0.5 eV of the overlap. At 300, 600 and 900 K its coefficient is under 100 μV/K in size, so the carriers' own conduction of heat would leave a poor thermoelectric."]}, "run_times": {"this_property": ["r²SCAN+SOC single point with band energies, 4 runs (6 atoms, 400 k-points): from 12 s (bands at 30 k-points) to 34 s (bands at 257 k-points) on 16 vCPUs (AMD EPYC), summing to 1.7 min.", "BoltzTraP2, band interpolation and Boltzmann transport (6 atoms, 7 bands, 659 irreducible k-points): 19 s on 4 vCPUs (AMD EPYC).", "BoltzTraP2, band interpolation and search for valleys (6 atoms, 7 bands, 659 irreducible k-points): 16 s on 4 vCPUs (AMD EPYC).", "Together these used 29 vCPU-minutes."]}}